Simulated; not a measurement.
{"formula": "Sr2FeMoO6", "space_group": "C2/m", "property": "pair of antisites", "of": {"defect": "two of Fe, Mo and Sr on each other's sites", "charge": 0}, "method": {"name": "r²SCAN+U (U = 2.5 eV on Fe and 2.7 eV on Mo) supercell, relaxed in a fixed cell", "program": "dft", "known_error": "It wasn't checked against measurement; in our tests larger cells changed it by up to 0.52 eV, and may change it by more where the two atoms aren't neighbours or leave their sites."}, "notes": ["The remaining notes are on the crystal's structure and ground state.", "The crystal's structure is within 0.1 Å of space group I4/m.", "A real form can lie above another if it is made at high pressure or temperature. DFT can also misrank two forms, as r²SCAN puts rutile above anatase, and hcp Co above bcc.", "r²SCAN+U can choose the wrong magnetic order, or give one to a crystal that really has none.", "With a U, an order of the d orbitals can distort a crystal far more than it really does."], "caution": "Some of these results are doubtful; see the notes after them.", "structure": {"cell": {"a": 7.814, "b": 8.009, "c": 5.522, "beta": 134.58}, "sites": [["Sr", "4g", 0, 0.2508, 0], ["Fe", "2c", 0, 0, 0.5], ["Mo", "2d", 0, 0.5, 0.5], ["O", "4h", 0, 0.2521, 0.5], ["O", "4i", 0.2201, 0, 0.4266], ["O", "4i", 0.2874, 0, 0.0046]], "relaxed_in": "r²SCAN+U (U = 2.5 eV on Fe and 2.7 eV on Mo)", "starting_structure": "a measured one from the Crystallography Open Database"}, "values": {"energy_to_exchange_two_nearby_atoms_eV": null}, "ground_state": {"method": "r²SCAN+U", "program": "dft", "energy_above_hull_meV_per_atom": 6, "magnetic_order": "ferrimagnetic"}, "notes_on_the_results": {"notes": ["Those differ slightly, which adds to the error of any difference between the runs, and can by itself fail a check.", "Its energy isn't settled. The crystal itself has a lower form, into which the defect lets it relax. With both atoms back on their own sites, the supercell of 80 atoms relaxes to 6 meV per atom under the crystal, or 0.50 eV in all. There O has moved furthest, by 0.07 Å, and to within 0.1 Å the space group is C2/m. In a metal, so small a gain may come from the sampling of k-points. In a supercell of 80 atoms that repeats every 11.0 Å, the calculation gave 0.28 eV for the exchange of Fe–Mo (4.00 Å). The swap is set against the supercell relaxed without it, which lies 0.50 eV under the undistorted crystal. The cell's net moment changed by −10.00 μB. A lone swap's energy in this crystal may be very different, so nothing here counts as a value. A learned potential (PET-OMat) finds the crystal itself ready to distort, as DFT does, so DFT started from the undistorted crystal. Other minima weren't looked for, and one may be lower.", "The remaining notes are on the crystal's structure and ground state.", "An atom of Fe has a shortest bond of 2.01 Å, against 1.86 in the starting structure. So it may have ended in a higher spin state than the real crystal's, and then the structure, moments and gap aren't the real one's.", "The crystal's relaxation began in space group I4/mmm with 10 atoms in the primitive cell, and didn't keep that symmetry.", "The crystal lies 6 meV per atom above another structure of this formula, one from our own calculations in space group P2_1/c.", "The gap depends on the magnetic order: on the k-points of the final runs in r²SCAN+U, an order with opposed spins at +10.2 meV per Fe has a gap of about 0.5 eV, where the given order has none.", "The crystal comes out as a metal with its U, which suits insulators: a U favours moments, and an order of charges or orbitals that would open a gap can be missed."]}, "run_times": {"this_property": ["The learned potential PET-OMat, relaxations of a supercell with an antisite pair (80 atoms, 7 defect positions): 64 s on 16 vCPUs (AMD EPYC).", "r²SCAN+U relaxation in a fixed cell, with its SCF unconverged (80 atoms, 16 k-points, spin-polarised, 7 steps): 89 min on 16 vCPUs (AMD EPYC).", "r²SCAN+U relaxation in a fixed cell (80 atoms, 16 k-points, spin-polarised, 18 steps): 4.0 h on 32 vCPUs (AMD EPYC).", "r²SCAN+U single point, 14 runs (spin-polarised): from 12 s (20 atoms, 64 k-points) to 30 min (80 atoms, 144 k-points) on 16 vCPUs (AMD EPYC), summing to 71 min.", "r²SCAN+U relaxation in a fixed cell, 10 runs (80 atoms, 16 k-points, spin-polarised): from 2.8 min (8 steps) to 17 min (26 steps) on 16 vCPUs (AMD EPYC), summing to 73 min.", "r²SCAN+U single point (80 atoms, 16 k-points, spin-polarised): 12 min on 16 vCPUs (AMD EPYC).", "Together these used 194 vCPU-hours.", "Its runs, timed or not, include those on the perfect crystal."]}}